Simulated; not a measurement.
{"formula": "CuNbO3", "space_group": "C2/m", "property": "spin–orbit splittings at the band edges", "method": {"name": "r²SCAN with spin–orbit coupling", "program": "dft", "known_error": "In our tests on 11 semiconductors with no atom heavier than tellurium, r²SCAN's split-off energies were typically 5% under the measured ones (in Carrier and Wei, arXiv:cond-mat/0403409), while its gaps are usually too narrow, and its spin splittings have had only one test against measurement (Sakano et al., arXiv:1205.3005)."}, "notes": ["The bands, and so the gap, were made self-consistent with spin–orbit coupling, with no atom moved.", "The crystal has an inversion, which with time reversal keeps every level twofold, so no band's spins are split.", "Coordinates of k are in the reciprocal axes of the conventional cell.", "The remaining notes are on the crystal's structure and ground state.", "r²SCAN binds monovalent Cu in oxides too weakly against divalent Cu and the metal, by about 0.1 eV for each Cu atom in our test against measurement. So it makes Cu₂O unstable against CuO and Cu, though the real one is stable.", "r²SCAN puts Cu's and Ag's filled d levels too high, so such a compound's gap is typically 0.8 to 1.5 eV too narrow, and can close."], "values": {"r²SCAN_gap_without_the_coupling_eV": 1.23, "r²SCAN_gap_with_the_coupling_eV": 1.22, "valence_top_at": "near k = (0, 0.17, 0)", "conduction_bottom_at": "near k = (0, 0.58, 0)", "valence_spin_splitting_meV": 0, "valence_spin_splitting_coefficient_α_eV_Å": 0, "conduction_spin_splitting_meV": 0, "conduction_spin_splitting_coefficient_α_eV_Å": 0}, "measured": ["Measured: band gap 2.0 eV.", "Measured: band gap 2.0 eV (approximate value)."], "structure": {"cell": {"a": 9.544, "b": 8.55, "c": 6.745, "beta": 90.47}, "sites": [["Cu", "4g", 0, 0.1536, 0], ["Cu", "4i", 0.2185, 0, 0.2057], ["Nb", "4h", 0, 0.2014, 0.5], ["Nb", "4i", 0.252, 0, 0.7297], ["O", "4i", 0.1287, 0, 0.4435], ["O", "4i", 0.3161, 0, 0.9803], ["O", "8j", 0.0956, 0.1635, 0.761], ["O", "8j", 0.131, 0.3381, 0.3913]], "relaxed_in": "r²SCAN", "starting_structure": "a measured one from the Crystallography Open Database"}, "ground_state": {"method": "r²SCAN", "program": "dft", "energy_above_hull_meV_per_atom": 32, "magnetic_order": "none"}, "notes_on_the_results": {"notes": ["Without the coupling, neither edge is a threefold level that lies clear of the other bands, so no split-off energy is given."]}, "run_times": {"this_property": ["r²SCAN+SOC single point with band energies (20 atoms, 36 k-points, with a search for the band edges): 7.3 min on 16 vCPUs (AMD EPYC)."]}}